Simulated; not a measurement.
{"formula": "Ag6Au2Al", "space_group": "C2/m", "property": "orbital make-up of the electronic states", "method": {"name": "r²SCAN, with Löwdin's projections of the states", "program": "our DFT code", "known_error": "In our tests on 61 crystals, our DFT code and VASP agreed within 0.05 eV on a centre and 1 point on a share nine times in ten, but another choice of orbitals often changes a share by 10 to 60% of itself, and typically moves a centre by 0.1 eV, or by 0.3 for an early metal's d and 0.7 for a metal's p."}, "notes": ["Our DFT code projects the states on free atoms' orbitals, made orthogonal by Löwdin's method, and our own script averages over energy, so counts and shares are approximate.", "A shell's centre is the mean energy of the middle 80% of its filled states, over all its element's atoms, and its marks are the means around their 10% and 90% points. Its count includes its share of the bonds, so a formally empty shell has one too.", "Energies are from the Fermi level, and states are counted down to −12 eV, or −17 for Al 3p. A shell may have gaps between its marks, so its centre is a mean and needn't be a level. Weight in a distant band can pull a mark far out, and the centre too.", "Densities of states are of both spins, and are converged to about 5%, except beside narrow peaks and in dips. Those at the Fermi level are averaged over about 0.1 eV, so beside a steep edge they take in its tail.", "These states are calculated without spin–orbit coupling, which would split Au 5d."], "caution": "Some of these results are doubtful; see the notes after them.", "structure": {"cell": {"a": 7.448, "b": 14.285, "c": 2.952, "beta": 99.51}, "sites": [["Ag", "4i", 0.3294, 0, 0.1724], ["Ag", "8j", 0.1611, 0.3295, 0.3151], ["Au", "4g", 0, 0.1497, 0], ["Al", "2c", 0, 0, 0.5]], "relaxed_in": "r²SCAN", "starting_structure": "a calculated one from the Alexandria database"}, "values": {"filled_shells": {"Ag 4d": {"electrons_per_atom": 9.9, "centre_eV": -4.81, "lower_mark_eV": -6.2, "upper_mark_eV": -3.4}, "Au 5d": {"electrons_per_atom": 9.7, "centre_eV": -4.96, "lower_mark_eV": -6.5, "upper_mark_eV": -3.2}, "Al 3p": {"electrons_per_atom": 2.6, "centre_eV": -4.19, "lower_mark_eV": -7.6, "upper_mark_eV": -0.6}}, "states_at_the_fermi_level_per_eV_per_atom": 0.26, "mean_states_per_eV_per_atom_in_ranges_from_the_fermi_level": {"−1.5 to 0 eV": 0.27, "−0.3 to 0 eV": 0.25, "0 to 0.3 eV": 0.27, "0 to 1.5 eV": 0.24}, "shares_at_the_fermi_level_percent": {"Al 3p": 16, "Ag 4d": 10, "Au 5d": 7, "the rest": 67}, "states_at_the_fermi_level_per_eV_per_atom_of_its_element": {"Ag 4d": 0.038, "Au 5d": 0.083, "Al 3p": 0.38}}, "ground_state": {"method": "r²SCAN", "program": "our DFT code", "energy_above_hull_meV_per_atom": 55, "magnetic_order": "none"}, "notes_on_the_results": {"notes": ["Within 1.5 eV of the Fermi level the density of states, per eV and atom and averaged over about 0.1 eV, is highest (0.30) at −0.80 eV. Within 1.5 eV of the Fermi level it is lowest (0.22) at +1.15 eV.", "The rest of the states lies in shells that aren't named, such as most elements' outer s, or in no orbital, as between the atoms. At the Fermi level it is so large that the named shells are a poor description. Most metals' empty p shells aren't projected on, so their neighbours' counts and shares take in part of that weight."]}, "run_times": {"this_property": ["Our DFT code, r²SCAN single point with density of states (9 atoms, 432 k-points, 2,200-point k-mesh for the density of states): 46 s on 16 vCPUs (Intel Xeon)."]}}